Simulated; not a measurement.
{"step": "CH3CH* → CH2CH* + H*", "face": "RuAl(110)", "about": "Part of a network of reactions for the thermal atomic layer deposition of RuAl on itself. The slab was cut from the crystal at rev-vdW-DF2's lattice (a = 2.993 Å), and is 6.3 Å thick, with its lowest 50% of atoms held and Al and Ru outermost. In rev-vdW-DF2 its surface energy is 42% above that of the lowest face that was tried, (100), at chemical potentials midway between those of the film's equilibria with its two neighbouring solids. In rev-vdW-DF2's tests of this slab with Cl, CO and an adatom, a finer k-mesh than the energies' moved an energy of adsorption by up to 0.007 eV (0.4%), a wider cell (where the site was the same) by 0.01 eV (0.6%), and more held layers by 0.05 eV (2.7%), where the percentages are of those energies' mean size. The clean slab has no moment in rev-vdW-DF2, but r²SCAN+rVV10 has a magnetic state that is 1 meV an atom lower, which isn't used.", "method": "Plane-wave PAW DFT in our DFT code. rev-vdW-DF2 made the structures and vibrations, from starts that learned potentials proposed, and r²SCAN+rVV10, optB88-vdW and RPBE are single points on those structures. optB88-vdW is close kin to rev-vdW-DF2, so their agreement shows little, and RPBE has no dispersion, so it binds large fragments too weakly. A star marks what is adsorbed. Each fragment is alone in its cell on a clean face, where a film that grows is crowded and rough. Energies are electronic, with no zero-point energy unless they say so. The slab is Al32Ru32, with its lowest 32 atoms held, in a cell of 1.01 nm² by 22.5 Å, with a dipole correction. Its k-mesh is 2×2 shifted for structures and 3×3 for energies, which are extrapolated from a Gaussian smearing of 0.2 eV. Each energy had a search for lower electronic states. rev-vdW-DF2's also tested for a magnet, and the other methods have spin only where it found one. Wavenumbers are with the slab held still, so by the reduced mass the stretch of a bond to one of its atoms is too low, by up to about half where that atom is much the lighter. Reactants and products are each at their lowest found, and apart, from runs that aren't among those timed here. Atoms count as bonded within 1.22 times the sum of their covalent radii plus 0.1 Å, and hollows of different stacking aren't told apart.", "search": "The learned potential PET-MAD began 18 scans and 40 guesses with the bonds half made, and refined the lowest, which it also tried at 24 other places. Another learned potential climbed from 32 copies of the lowest tops. DFT tried 1 of the lowest paths, and a lower one may exist. Moves between sites and conformers are taken to be faster than the step. One calculator jumped between all these structures, which is the likely cause of any warning on its trajectory's energy.", "known_errors": ["Against 15 barriers of small molecules on Ru, Rh, Ir and NiAl, derived from measurements (three are those of functionals that match molecular beams, one of them RPBE), the mean absolute error was 0.41 eV (46% of the mean size) in rev-vdW-DF2, 0.50 (55%) in r²SCAN+rVV10, 0.35 (39%) in optB88-vdW and 0.16 (18%) in RPBE. On average rev-vdW-DF2 put the 7 from the gas 0.56 eV (77%) too low, the 5 splittings on the surface 0.29 eV (31%) too low and the 3 recombinations 0.28 eV (22%) too high. In rev-vdW-DF2, 29 differences between them of over 0.2 eV (0.87 on average) were 58% off, and 86% had the right sign. So rev-vdW-DF2 missed our pass mark (0.2 eV and 25%, with differences under 50% off and 85% right in sign). RPBE met it. Trends between faces are barely tested. No measured case had a halogen, a precursor or a large ligand, or was on Mo or a silicide.", "A random 162 steps were searched again on PET-MAD alone, about three times as hard and from another seed. In rev-vdW-DF2 its top was over 0.1 eV lower (about 14% of a typical barrier) in 24, and that much higher in 11. Only 10 of the lower ones were converged saddles that lead to the products, and those were at most 0.5 eV lower.", "As a test of the program alone, VASP made r²SCAN+rVV10 single points on the same structures for 1099 steps of smaller fragments without spin. Its barriers differed from our DFT code's by a mean 0.004 eV (0.6% of their mean size), and by at most 0.03."], "outcome": "The top is a saddle that was converged on DFT's forces, with a negative curvature along its mode. DFT relaxations from its two sides gave the structures before and after it. Those could stop at 0.05 eV/Å, so either may be a shelf and no true minimum.", "top_above_the_reactants_eV": {"rev-vdW-DF2": 0.13, "r²SCAN+rVV10": 0.14, "optB88-vdW": 0.16, "RPBE": 0.14, "range": "0.03 eV, 21% of their mean size (0.03 eV without RPBE)"}, "reaction_energy_eV": {"rev-vdW-DF2": -0.35, "r²SCAN+rVV10": -0.37, "optB88-vdW": -0.32, "RPBE": -0.31, "range": "0.06 eV, 18% of their mean size (0.05 eV without RPBE)", "signs": "agree"}, "rates": {"about": "By transition-state theory, at kT/h over the highest in free energy of the top and the two sides, with no tunnelling, diffusion or count of equivalent paths. Where two fragments meet, a constant is per site, and is to be multiplied by both coverages. The adsorbate's atoms vibrate harmonically on a rigid slab, with imaginary modes and those under 50 cm⁻¹ raised to that, which understates the entropy of what is loosely bound.", "°C": [200, 300, 400], "forward": {"rev-vdW-DF2_zero_point_change_to_the_top_eV": -0.09, "rev-vdW-DF2_prefactor_over_the_top_at_300_°C_per_s": "8.2e+12", "log10_rate_constant_per_s": {"rev-vdW-DF2": [12.4, 12.6, 12.7], "r²SCAN+rVV10": [12.3, 12.5, 12.6], "optB88-vdW": [12.1, 12.3, 12.5], "RPBE": [12.3, 12.5, 12.6], "range": [0.3, 0.3, 0.2], "range_without_RPBE": [0.3, 0.3, 0.2]}}, "backward": {"rev-vdW-DF2_zero_point_change_to_the_top_eV": 0.01, "rev-vdW-DF2_prefactor_over_the_top_at_300_°C_per_s": "7.0e+12", "log10_rate_constant_per_s": {"rev-vdW-DF2": [7.6, 8.6, 9.2], "r²SCAN+rVV10": [7.3, 8.3, 9.0], "optB88-vdW": [7.6, 8.5, 9.2], "RPBE": [8.0, 8.8, 9.5], "range": [0.7, 0.5, 0.5], "range_without_RPBE": [0.3, 0.3, 0.2]}}}, "in_rev-vdW-DF2": {"apart": {"CH3CH*": "C to 1 Al and 2 Ru; C to 1 Ru; H to 1 Ru", "CH2CH*": "C to 1 Al and 2 Ru; C to 1 Ru", "H*": "H to 2 Ru"}, "along_the_path": {"before": {"eV_against_the_top_on_the_structures_mesh": -0.13, "parting_C3–H6_Å": 1.2, "bonded": "C to 1 Al and 2 Ru; C to 1 Ru; H to 1 Ru"}, "top": {"eV_against_the_top_on_the_structures_mesh": 0.0, "parting_C3–H6_Å": 1.56, "bonded": "C to 1 Al and 2 Ru; C to 1 Ru; H to 1 Ru"}, "after": {"eV_against_the_top_on_the_structures_mesh": -0.5, "parting_C3–H6_Å": 2.6, "bonded": "C to 1 Al and 2 Ru; C to 1 Ru; H to 2 Ru"}}, "at_the_top": {"bonds_to_the_slab_Å": {"C1–Ru(s)": [2.07, 2.19], "C1–Al(s)": [2.25], "C3–Ru(s)": [2.24], "H6–Ru(s)": [1.68]}, "own_bonds_Å": {"C1–H2": 1.12, "C1–C3": 1.46, "C3–H4": 1.1, "C3–H5": 1.09}, "bader_charge_e": -0.66, "bader_charges_e": {"C1": -0.55, "H2": -0.01, "C3": -0.09, "H4": 0.04, "H5": 0.04, "H6": -0.08}, "work_function_eV": {"clean": 4.91, "with_it": 4.53}, "d_band_centre_of_the_bonded_atoms_when_clean_eV": -0.83, "largest_move_of_a_slab_atom_Å": 0.21, "wavenumbers_cm-1": "767i 137 231 316 388 438 500 780 888 1009 1079 1127 1224 1427 1822 2770 2974 3042", "structure_Å": "C1 0.00 0.00 1.52; H2 0.77 -0.65 2.00; C3 -0.16 1.23 2.29; H4 0.55 1.38 3.12; H5 -1.17 1.55 2.54; H6 0.28 2.55 1.59; Al(s) 1.38 -0.80 -0.06; Ru(s) 0.47 1.66 0.18; Ru(s) -1.28 -0.76 0.09"}}, "run_times": ["a search for a fragment's poses with the learned potential PET-MAD (70 atoms): 181 s on 16 vCPUs (Intel Xeon).", "a search for a step's saddles with the learned potential PET-MAD (70 atoms): 887 s on 16 vCPUs (AMD EPYC).", "rev-vdW-DF2 search for a saddle and its ends in our DFT code, with the learned potential PET-MAD choosing the steps (70 atoms): 217 s on 16 vCPUs (AMD EPYC).", "rev-vdW-DF2 relaxation of a slab in our DFT code (64 atoms): 22 s on 16 vCPUs (AMD EPYC).", "rev-vdW-DF2 single point on a slab in our DFT code, with a search for lower electronic states, 3 runs (64 to 70 atoms): 40 to 566 s each on 16 vCPUs (Intel Xeon).", "r²SCAN+rVV10 single point on a slab in our DFT code, with a search for lower electronic states, 2 runs (64 to 70 atoms): 60 to 100 s each on 16 vCPUs (AMD EPYC, Intel Xeon).", "optB88-vdW single point on a slab in our DFT code, with a search for lower electronic states, 2 runs (64 to 70 atoms): 31 to 61 s each on 16 vCPUs (AMD EPYC, Intel Xeon).", "RPBE single point on a slab in our DFT code, with a search for lower electronic states, 2 runs (64 to 70 atoms): 22 to 25 s each on 16 vCPUs (AMD EPYC, Intel Xeon).", "searches for saddles and their ends with a learned potential, and not DFT (70 atoms): 20 s on one shared H100.", "rev-vdW-DF2 force constants of an adsorbate by finite differences in our DFT code (70 atoms): 641 s on 16 vCPUs (Intel Xeon)."]}